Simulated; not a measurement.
{"formula": "TlAlSe2", "space_group": "I4/mcm", "property": "large polarons", "method": {"name": "r²SCAN+rVV10, by Fröhlich's model and Feynman's solution of it, from the band masses, the Born charges and the vibrations at Γ, with the response to a field in r²SCAN", "program": "dft", "known_error": "In our tests on six simple semiconductors and halides, the electrons' coupling lay within 20% of the value that follows from measurements in five (listed by Devreese, arXiv:cond-mat/0004497) and was half of it in CuCl (whose measured phonon we took from memory), and holes, edges of d or f bands and compounds of Pb, Bi or Po weren't tested."}, "notes": ["Spin–orbit coupling is left out. Where an edge is made of the levels of Tl or Se, other than s levels, it can change that carrier's mass severalfold, and the other values change with the mass.", "Masses are in electron masses, at the polar phonons' energy from each band edge, and α is the Fröhlich coupling. The model leaves out short-range forces, which can trap a carrier whatever its α.", "Here k is in the reciprocal vectors of the cell that is given.", "The remaining notes are on the crystal's structure and ground state.", "The measured crystal that matches it was made under high pressure, and may be only metastable at normal pressure.", "Without spin–orbit coupling, a narrow gap in r²SCAN+rVV10 of a compound of Sb, Te, Hg or Tl can be too wide as well as too narrow.", "With spin–orbit coupling a gap in r²SCAN+rVV10 is usually too narrow, so it needn't be nearer the real one than the gap without."], "caution": "Some of these results are doubtful; see the notes after them.", "structure": {"cell": {"a": 8.073, "c": 6.348}, "sites": [["Tl", "4a", 0, 0, 0.25], ["Al", "4b", 0, 0.5, 0.25], ["Se", "8h", 0.1593, 0.6593, 0]], "relaxed_in": "r²SCAN+rVV10", "starting_structure": "a calculated one from the Materials Project"}, "values": {"electron_frohlich_coupling": null, "electron_polaron_binding_meV": null, "electron_polaron_mass_m_e": null, "hole_frohlich_coupling": null, "hole_polaron_binding_meV": null, "hole_polaron_mass_m_e": null, "mean_longitudinal_polar_phonon_meV": null}, "ground_state": {"method": "r²SCAN+rVV10", "program": "dft", "energy_above_hull_meV_per_atom": 0, "magnetic_order": "none"}, "notes_on_the_results": {"notes": ["A polar vibration is so soft that the coupling depends on small errors in the forces. The lowest polar one lies at 23 cm⁻¹, and its kinetic energy is 48% Tl and 45% Se. Adding (2.5 meV)² to the square of each vibration's energy changes the coupling by more than our limit of 8%.", "ε∞ is 7.62 and ε₀ is 28.4, and 1/ε∞ − 1/ε₀, as a mean over directions, is 0.0926. The longitudinal polar modes that screen most lie between 4 and 46 meV. One mean stands for them only roughly. Of all this, only ε∞ counts as a value.", "Electrons, at the zone-boundary point k = (1, 0, 0): the conductivity mass is 0.28, and α uses ⟨√m⟩² = 0.29. Summed over the polar modes, α is 1.79, and with a mean phonon of 12 meV the length √(ħ/2mω) is 32.8 Å. The polaron is bound by 22.3 meV, and its mass is 0.40. With the band's anisotropy, the coupling is taken to add to the polaron's mass as α = 1.97 would in a round band. None of these numbers for the electrons counts as a value, since they rest on that soft vibration.", "Holes, at a point near k = (0, 0, 0.7): the conductivity mass is 0.52, and α uses ⟨√m⟩² = 0.61. Summed over the polar modes, α is 2.72, and with a mean phonon of 12 meV the length √(ħ/2mω) is 22.9 Å. The polaron is bound by 33.8 meV, and its mass is 1.0. With the band's anisotropy, the coupling is taken to add to the polaron's mass as α = 3.20 would in a round band. By direction and band, the masses run from about 0.36 to 2.6 or more, so one mass stands for them only roughly. At 0.30 Å⁻¹ from this edge the band is still within 0.03 eV of it, where even the heaviest fitted mass would put it 0.13 eV away. So the band is flatter along that way than the model takes it to be, or has another valley there, and these carriers' values are rough. None of these numbers for the holes counts as a value, since they rest on that soft vibration.", "The lowest vibration at Γ, at 11 cm⁻¹, is too near zero to tell whether the crystal would distort.", "With so narrow a calculated gap, ε∞ and a light band's mass can be far off, and the polarons' values with them."]}, "run_times": {"this_property": ["r²SCAN+rVV10 finite-difference Γ-point phonons with their ground state, 2 runs (8 atoms): 39 s (5×5×5 k-mesh) and 90 s (8×8×8 k-mesh) on 16 vCPUs (AMD EPYC).", "r²SCAN DFPT permittivity and Born charges with their ground state (8 atoms, 5×5×5 k-mesh, 8×8×8 k-mesh for the density and further k-points of its own for the field's response): 75 s on 16 vCPUs (AMD EPYC).", "r²SCAN+rVV10 single point with band energies, 6 runs (8 atoms, 5×5×5 k-mesh): from 8 s (bands at 1 k-point) to 14 s (bands at 49 k-points) on 4 vCPUs (AMD EPYC), summing to 60 s.", "Together these used 58 vCPU-minutes."]}}